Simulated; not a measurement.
{"step": "CH3F* → CH3* + F*", "face": "HfN(100)", "about": "Part of a network of reactions for the thermal atomic layer deposition of HfN on itself. The slab was cut from the crystal at rev-vdW-DF2's lattice (a = 4.529 Å), and is 6.9 Å thick, with its lowest 50% of atoms held and Hf and N outermost. In rev-vdW-DF2 it had the lowest surface energy of 6 endings with the film's own formula, of 6 low-index faces that aren't polar, each in its smallest cell. In rev-vdW-DF2's tests of this slab with Cl, CO and an adatom, a finer k-mesh than the energies' moved an energy of adsorption by up to 0.02 eV (1.1%), a wider cell (where the site was the same) by 0.01 eV (0.6%), and more held layers by 0.07 eV (3.0%), where the percentages are of those energies' mean size. Its low work function can bring the program's warning of density in the vacuum, but 7.5 Å more vacuum moved the energies of NH₃, NH₂ and Br by at most 0.001 eV (0.1% of their binding). Vibrations are taken on a rigid slab, so by the reduced mass the stretch of a bond to one of its N, other than H's, can be a quarter or more too low.", "method": "Plane-wave PAW DFT in our DFT code. rev-vdW-DF2 made the structures and vibrations, from starts that learned potentials proposed, and r²SCAN+rVV10, optB88-vdW and RPBE are single points on those structures. optB88-vdW is close kin to rev-vdW-DF2, so their agreement shows little, and RPBE has no dispersion, so it binds large fragments too weakly. A star marks what is adsorbed. Each fragment is alone in its cell on a clean face, where a film that grows is crowded and rough. Energies are electronic, with no zero-point energy unless they say so. The slab is Hf40N40, with its lowest 40 atoms held, in a cell of 1.03 nm² by 25 Å, with a dipole correction. Its k-mesh is 2×2 shifted for structures and 3×3 for energies, which are extrapolated from a Gaussian smearing of 0.2 eV. Each energy had a search for lower electronic states. rev-vdW-DF2's also tested for a magnet, and the other methods have spin only where it found one. Wavenumbers are with the slab held still, so by the reduced mass the stretch of a bond to one of its atoms is too low, by up to about half where that atom is much the lighter. Reactants and products are each at their lowest found, and apart, from runs that aren't among those timed here. Free molecules and solids were relaxed in rev-vdW-DF2 too, in cells and meshes of their own, and each method has one cutoff for them and the slab. Atoms count as bonded within 1.22 times the sum of their covalent radii plus 0.1 Å, and hollows of different stacking aren't told apart.", "search": "The learned potential PET-MAD began 18 scans and 40 guesses with the bonds half made, and refined the lowest, which it also tried at 24 other places. Another learned potential climbed from 32 copies of the lowest tops. DFT tried 4 of the lowest paths, and a lower one may exist. Moves between sites and conformers are taken to be faster than the step. One calculator jumped between all these structures, which is the likely cause of any warning on its trajectory's energy.", "known_errors": ["Against 15 barriers of small molecules on Ru, Rh, Ir and NiAl, derived from measurements (three are those of functionals that match molecular beams, one of them RPBE), the mean absolute error was 0.41 eV (46% of the mean size) in rev-vdW-DF2, 0.50 (55%) in r²SCAN+rVV10, 0.35 (39%) in optB88-vdW and 0.16 (18%) in RPBE. On average rev-vdW-DF2 put the 7 from the gas 0.56 eV (77%) too low, the 5 splittings on the surface 0.29 eV (31%) too low and the 3 recombinations 0.28 eV (22%) too high. In rev-vdW-DF2, 29 differences between them of over 0.2 eV (0.87 on average) were 58% off, and 86% had the right sign. So rev-vdW-DF2 missed our pass mark (0.2 eV and 25%, with differences under 50% off and 85% right in sign). RPBE met it. Trends between faces are barely tested. No measured case had a halogen, a precursor or a large ligand, or was on Mo or a silicide.", "A random 162 steps were searched again on PET-MAD alone, about three times as hard and from another seed. In rev-vdW-DF2 its top was over 0.1 eV lower (about 14% of a typical barrier) in 24, and that much higher in 11. Only 10 of the lower ones were converged saddles that lead to the products, and those were at most 0.5 eV lower.", "As a test of the program alone, VASP made r²SCAN+rVV10 single points on the same structures for 1099 steps of smaller fragments without spin. Its barriers differed from our DFT code's by a mean 0.004 eV (0.6% of their mean size), and by at most 0.03."], "outcome": "The top is a saddle that was converged on DFT's forces, with a negative curvature along its mode. DFT relaxations from its two sides gave the structures before and after it. Those could stop at 0.05 eV/Å, so either may be a shelf and no true minimum.", "top_above_the_reactants_eV": {"rev-vdW-DF2": 0.33, "r²SCAN+rVV10": 0.31, "optB88-vdW": 0.28, "RPBE": 0.3, "range": "0.05 eV, 16% of their mean size (0.05 eV without RPBE)"}, "top_above_the_free_molecule_eV": {"rev-vdW-DF2": -0.14, "r²SCAN+rVV10": -0.3, "optB88-vdW": -0.27, "RPBE": 0.29, "range": "0.59 eV, 236% of their mean size (0.16 eV without RPBE)", "signs": "differ, but only by RPBE's"}, "reaction_energy_eV": {"rev-vdW-DF2": -3.09, "r²SCAN+rVV10": -3.53, "optB88-vdW": -3.26, "RPBE": -3.31, "range": "0.44 eV, 13% of their mean size (0.44 eV without RPBE)", "signs": "agree"}, "rates": {"about": "By transition-state theory, at kT/h over the highest in free energy of the top and the two sides, with no tunnelling, diffusion or count of equivalent paths. Where two fragments meet, a constant is per site, and is to be multiplied by both coverages. The adsorbate's atoms vibrate harmonically on a rigid slab, with imaginary modes and those under 50 cm⁻¹ raised to that, which understates the entropy of what is loosely bound.", "°C": [200, 300, 400], "forward": {"rev-vdW-DF2_zero_point_change_to_the_top_eV": -0.11, "rev-vdW-DF2_prefactor_over_the_top_at_300_°C_per_s": "9.3e+12", "log10_rate_constant_per_s": {"rev-vdW-DF2": [10.5, 11.0, 11.3], "r²SCAN+rVV10": [10.7, 11.2, 11.5], "optB88-vdW": [11.1, 11.5, 11.8], "RPBE": [10.8, 11.3, 11.6], "range": [0.6, 0.5, 0.5], "range_without_RPBE": [0.6, 0.5, 0.5]}}, "backward": {"rev-vdW-DF2_zero_point_change_to_the_top_eV": 0.02, "rev-vdW-DF2_prefactor_over_the_top_at_300_°C_per_s": "1.2e+13", "log10_rate_constant_per_s": {"rev-vdW-DF2": [-23.6, -17.2, -12.6], "r²SCAN+rVV10": [-28.1, -20.9, -15.8], "optB88-vdW": [-24.8, -18.2, -13.5], "RPBE": [-25.6, -18.8, -14.0], "range": [4.5, 3.7, 3.2], "range_without_RPBE": [4.5, 3.7, 3.2]}}, "from_the_gas": {"about": "Of an ideal gas that is trapped at every collision, and then either leaves or takes this step, on 15 sites a nm².", "collisions_per_site_and_s_at_10_Pa": [14000.0, 13000.0, 12000.0], "log10_chance_per_collision": {"rev-vdW-DF2": [-0.3, -0.4, -0.5], "r²SCAN+rVV10": [0.0, 0.0, -0.1], "optB88-vdW": [0.0, -0.1, -0.1], "RPBE": [-4.6, -4.0, -3.5], "range": [4.6, 4.0, 3.4], "range_without_RPBE": [0.3, 0.4, 0.4]}}}, "in_rev-vdW-DF2": {"apart": {"CH3F*": "F to 1 Hf", "CH3*": "C to 1 Hf", "F*": "F to 1 Hf"}, "along_the_path": {"before": {"eV_against_the_top_on_the_structures_mesh": -0.32, "parting_C1–F5_Å": 1.43, "bonded": "F to 1 Hf"}, "top": {"eV_against_the_top_on_the_structures_mesh": 0.0, "parting_C1–F5_Å": 1.75, "bonded": "F to 1 Hf"}, "after": {"eV_against_the_top_on_the_structures_mesh": -3.41, "parting_C1–F5_Å": 3.46, "bonded": "C to 1 Hf; F to 1 Hf"}}, "at_the_top": {"bonds_to_the_slab_Å": {"F5–Hf(s)": [2.17]}, "own_bonds_Å": {"C1–H2": 1.09, "C1–H3": 1.09, "C1–H4": 1.09, "C1–F5": 1.75}, "bader_charge_e": -0.4, "bader_charges_e": {"C1": 0.12, "H2": 0.04, "H3": 0.06, "H4": 0.04, "F5": -0.66}, "work_function_eV": {"clean": 2.87, "with_it": 2.85}, "d_band_centre_of_the_bonded_atoms_when_clean_eV": 1.44, "moment_of_the_cell_μB": 0.46, "largest_move_of_a_slab_atom_Å": 0.11, "wavenumbers_cm-1": "457i 50 65 108 122 125 300 741 786 1053 1378 1385 3001 3159 3173", "structure_Å": "C1 0.00 0.00 3.09; H2 -1.04 0.08 2.78; H3 0.19 -0.36 4.10; H4 0.70 0.74 2.70; F5 0.47 -1.40 2.15; Hf(s) 0.44 -1.35 -0.03"}}, "notes": ["The top's structure and vibrations were found without spin. Its single point has spin, which lowers it by 0.03 eV in rev-vdW-DF2.", "No barrier was sought between the gas and its adsorbed state."], "doubts": ["Some of these results are doubtful; see the notes after them."], "notes_on_the_results": {"doubts": ["The top has a force of 0.41 eV/Å in the run that gave its energy."]}, "run_times": ["a search for a fragment's poses with the learned potential PET-MAD (85 atoms): 197 s on 16 vCPUs (AMD EPYC).", "a search for a step's saddles with the learned potential PET-MAD (85 atoms): 1,784 s on 16 vCPUs (AMD EPYC).", "rev-vdW-DF2 search for a saddle and its ends in our DFT code, with the learned potential PET-MAD choosing the steps, 2 runs (85 atoms): 667 to 1,295 s each on 16 vCPUs (AMD EPYC).", "rev-vdW-DF2 relaxation of a slab in our DFT code (80 atoms): 41 s on 16 vCPUs (AMD EPYC).", "rev-vdW-DF2 single point on a slab in our DFT code, with a search for lower electronic states, 3 runs (80 to 85 atoms): 50 to 835 s each on 16 vCPUs (AMD EPYC, Intel Xeon).", "r²SCAN+rVV10 single point on a slab in our DFT code, with a search for lower electronic states, 2 runs (80 to 85 atoms): 185 to 782 s each on 16 vCPUs (AMD EPYC).", "optB88-vdW single point on a slab in our DFT code, with a search for lower electronic states, 2 runs (80 to 85 atoms): 68 to 1,102 s each on 16 vCPUs (AMD EPYC, Intel Xeon).", "RPBE single point on a slab in our DFT code, with a search for lower electronic states, 2 runs (80 to 85 atoms): 60 to 888 s each on 16 vCPUs (AMD EPYC, Intel Xeon).", "searches for saddles and their ends with a learned potential, and not DFT (85 atoms): 14 s on one shared H100.", "rev-vdW-DF2 force constants of an adsorbate by finite differences in our DFT code (85 atoms): 1,750 s on 16 vCPUs (Intel Xeon)."]}